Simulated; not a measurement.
{"formula": "AlSnF5", "space_group": "Immm", "property": "relaxed structure and formation energy", "method": {"name": "r²SCAN", "program": "dft", "known_error": "On oxides and halides in our tests, it missed measured formation enthalpies by 0.07 eV per atom and volumes by 1% on average. Its competing phases and elements may have used any of our builds. Put on one zero, their energies agreed within 0.13 meV per atom in nine of ten, but about one magnetic run in fifty ended in another state."}, "notes": ["A learned potential took the relaxation's first steps, and DFT finished it. No distortion of lower symmetry was looked for, except any that an order of spins or orbitals brings, so the crystal may be unstable against one.", "The values with spin–orbit coupling rest on a further run, with no atom moved. All the others leave it out.", "The hull is built from a list of measured and predicted phases of these elements, in the same method. Most of those were relaxed by a learned potential and then loosely by DFT, which in a few left the potential's cell as it was.", "A label such as F1 counts that element's sites, in the structure's order.", "The formation energy is relative to fcc Al, grey Sn and F₂ molecules.", "Our list of phases has no other structure of this formula, so none was compared.", "The relaxed crystal is itself among the listed phases, one from the Materials Project.", "The gap of a halide in r²SCAN is typically 25 to 35% too narrow, by our tests."], "values": {"formation_energy_eV_per_atom": -3.145, "energy_above_hull_meV_per_atom": 97, "cohesive_energy_eV_per_atom": 4.75, "band_gap_eV": 4.09, "gap_is_direct": false, "least_direct_gap_eV": 4.58, "density_g_per_cm3": 3.85, "volume_Å3_per_atom": 14.83, "magnetic_order": "none", "formation_energy_with_spin_orbit_eV_per_atom": -3.139, "band_gap_with_spin_orbit_eV": 4.04, "least_direct_gap_with_spin_orbit_eV": 4.53, "dimensions_of_bonding": 3, "is_polar": false, "nearest_neighbours_Å": {"Al–F": 1.77, "Sn–F": 2.31}, "neighbours": {"Al": "6 F (2 at 1.77, 2 at 1.82 and 2 at 1.87 Å) [AlF₆ octahedron]", "Sn": "6 F (2 at 2.31 and 4 at 2.45 Å) [SnF₆ octahedron, angles 81 to 99°]", "F1": "2 Al at 1.87 Å (180° apart)", "F2": "1 Al at 1.82 Å and 2 Sn at 2.45 Å", "F3": "1 Al at 1.77 Å and 1 Sn at 2.31 Å (Al–F–Sn 180°)"}, "shortest_distances_of_other_pairs_Å": {"Al–Al": 3.73, "Sn–Sn": 3.73, "Al–Sn": 3.88}, "lowest_mixture_of_other_formulas": [{"formula": "AlF3", "space_group": "R-3c", "share_of_atoms": 0.571, "formation_energy_eV_per_atom": -3.87, "structure_is_from": "the Materials Project"}, {"formula": "SnF2", "space_group": "Pbcn", "share_of_atoms": 0.429, "formation_energy_eV_per_atom": -2.406, "structure_is_from": "our own calculations"}], "energy_above_that_mixture_meV_per_atom": 97}, "structure": {"cell": {"a": 3.73, "b": 6.815, "c": 8.168}, "sites": [["Al", "2a", 0, 0, 0], ["Sn", "2c", 0.5, 0.5, 0], ["F", "2b", 0, 0.5, 0.5], ["F", "4g", 0, 0.2676, 0], ["F", "4i", 0, 0, 0.2168]], "relaxed_in": "r²SCAN", "before_relaxation": {"source": "a calculated one from the Materials Project", "space_group": "Immm", "cell": {"a": 3.803, "b": 6.818, "c": 8.261}, "sites": [["Al", "2a", 0, 0, 0], ["Sn", "2c", 0.5, 0.5, 0], ["F", "2b", 0, 0.5, 0.5], ["F", "4g", 0, 0.2716, 0], ["F", "4i", 0, 0, 0.217]]}}, "notes_on_the_results": {"notes": ["Through its 6 F, Al shares corners with 2 Al (Al–F–Al 180°) and 6 Sn. Through its 6 F, Sn shares edges with 2 Sn, and corners with 6 Al.", "The SnF₂ in the mixture lies 4 meV per atom below a measured form, which is in space group C2/c (COD 1523455).", "No moments survive from a start with parallel spins.", "The band gap is indirect, from the zone-boundary point k = (0.5, 0.5, 0) to the zone-boundary point k = (0, 0.5, 0.5). The least direct gap lies at the zone-boundary point k = (0.5, 0, 0.5). Here k is in the reciprocal axes of the conventional cell."]}, "run_times": {"relaxation_and_ground_state": ["The learned potential PET-MAD, first guess at the structure, which DFT may not use (7 atoms): 10 s on 4 vCPUs (AMD EPYC).", "r²SCAN single point, 2 runs (7 atoms): 3 s (96 k-points, spin-polarised) and 6 s (72 k-points) on 4 vCPUs (Intel Xeon).", "r²SCAN relaxation, 2 runs (7 atoms): 8 s (360 k-points, 2 steps) and 9 s (96 k-points, 7 steps) on 4 vCPUs (Intel Xeon).", "r²SCAN single point with band energies, 3 runs (7 atoms, 96 k-points): from 4 s (bands at 24 k-points) to 11 s (bands at 116 k-points) on 4 vCPUs (Intel Xeon), summing to 20 s.", "r²SCAN+SOC single point with band energies (7 atoms, 72 k-points, bands at 11 k-points): 12 s on 4 vCPUs (Intel Xeon).", "Together these used 4.5 vCPU-minutes."]}}